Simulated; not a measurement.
{"formula": "Fr2NiCl4", "space_group": "I4/mmm", "property": "band gap", "method": {"name": "HSE06, without phonons or spin–orbit coupling, but for the values that name the coupling", "program": "dft", "known_error": "In our tests on 44 magnetic insulators of 3d metals, HSE06 missed the measured gap, mostly an edge of absorption, by 0.7 eV on average, and was usually too wide."}, "notes": ["Whether the gap is direct is judged in the zone of the magnetic cell, which is twice as large as the crystal's primitive cell and folds its bands.", "Excitations within a partly filled d shell can absorb light far below this gap.", "That is with the moments along c, and is only an estimate, since a magnet's band edges may be other states in the two methods.", "The remaining notes are on the crystal's structure and ground state.", "Nearly all the compounds of Fr from which the hull is built are copies of like elements' compounds, so a missing competing phase is likelier than usual.", "r²SCAN+U+rVV10 can choose the wrong magnetic order, or give one to a crystal that really has none."], "structure": {"cell": {"a": 5.025, "c": 16.814}, "sites": [["Fr", "4e", 0, 0, 0.3533], ["Ni", "2a", 0, 0, 0], ["Cl", "4c", 0, 0.5, 0], ["Cl", "4e", 0, 0, 0.1409]], "relaxed_in": "r²SCAN+U+rVV10 (U = 2.4 eV on Ni)", "starting_structure": "a guess, made by putting other elements into another crystal's structure, with its cell estimated from like compounds, by learned potentials and a fit to DFT's volumes"}, "values": {"band_gap_eV": 4.06, "gap_type": "indirect", "least_direct_gap_eV": 4.17, "band_gap_with_spin_orbit_eV": 4.02, "sizes_of_the_largest_moments_within_atomic_spheres_μB": {"Ni": 1.69}}, "ground_state": {"method": "r²SCAN+U+rVV10", "program": "dft", "energy_above_hull_meV_per_atom": 41, "band_gap_eV": 3.1, "band_gap_with_spin_orbit_eV": 3.05, "magnetic_order": "antiferromagnetic"}, "notes_on_the_results": {"notes": ["The gap with spin–orbit coupling is HSE06's, less the 0.04 eV that the coupling takes from the gap in r²SCAN+U+rVV10 on this structure."]}, "run_times": {"this_property": ["HSE06 single point with band energies (14 atoms, 15 k-points, bands at 10 k-points, spin-polarised): 40 s on 32 vCPUs (Intel Xeon)."]}}